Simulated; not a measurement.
{"formula": "YZr2Co2", "space_group": "I4/mmm", "property": "plasma frequency and Fermi velocity", "method": {"name": "r²SCAN", "program": "The DFT code and BoltzTraP2 26.3.1", "known_error": "In our tests on 28 metals, its plasma frequencies missed the measured ones by 13% in the median and were mostly too high, most of all in the magnets Fe and FeSn, at 1.7 and 2.6 times the measured."}, "notes": ["BoltzTraP2 interpolated the bands from 660 irreducible k-points. The sums over the Fermi surface are at 300 K, without spin–orbit coupling. The plasma frequency is Drude's, unscreened. All electrons are taken to have one mean free path λ, which isn't calculated. Correlations that make electrons heavier are left out.", "These are the figures of the magnetic order that is given, and can change much with that order.", "The remaining notes are on the crystal's structure and ground state.", "r²SCAN puts the magnetic metals Cr, Fe and Co too low in energy beside many of their compounds, so one that has been made can seem unstable, most of all where that element is among its competing phases."], "caution": "The crystal's structure or ground state is in some doubt; see the notes after the results.", "values": {"plasma_frequency_eV": 3.27, "rms_fermi_velocity_1e5_m_per_s": 3.8, "resistivity_times_mean_free_path_1e-16_ohm_m2": 18.5, "lowest_plasma_frequency_eV": 3.01, "highest_plasma_frequency_eV": 3.4, "resistivity_times_mean_free_path_along_best_axis_1e-16_ohm_m2": 17.7, "resistivity_times_mean_free_path_along_worst_axis_1e-16_ohm_m2": 20.4}, "structure": {"cell": {"a": 4.409, "c": 10.068}, "sites": [["Y", "2a", 0, 0, 0], ["Zr", "4d", 0, 0.5, 0.25], ["Co", "4e", 0, 0, 0.3912]], "relaxed_in": "r²SCAN", "starting_structure": "a calculated one from the Alexandria database"}, "ground_state": {"method": "r²SCAN", "program": "dft", "energy_above_hull_meV_per_atom": 156, "magnetic_order": "antiferromagnetic", "kind_of_order_is_decided_in_this_method": false}, "notes_on_the_results": {"notes": ["The plasma frequency is 3.40 eV in the ab plane and 3.01 along c, with a root mean square of 3.27. On their own k-mesh, these sums have 0.56 states per eV and atom at the Fermi level.", "The resistivity times λ is 17.7 × 10⁻¹⁶ Ω m² in the ab plane and 20.4 along c, with a harmonic mean of 18.5.", "The remaining notes are on the crystal's structure and ground state.", "The magnetic order is undecided, since the lowest states are too close to rank with confidence. DFT often gives a metal weak moments that the real one lacks, so this one's may not be real."]}, "run_times": {"this_property": ["r²SCAN single point with band energies, 8 runs (10 atoms, 486 k-points, spin-polarised): from 19 s (bands at 50 k-points) to 48 s (bands at 320 k-points) on 16 vCPUs (AMD EPYC), summing to 4.4 min.", "BoltzTraP2, band interpolation and Boltzmann transport, 4 runs (10 atoms, 16 bands): from 4 s (50 irreducible k-points) to 7 s (660 irreducible k-points) on 4 vCPUs (AMD EPYC), summing to 20 s.", "Together these used 72 vCPU-minutes."]}}